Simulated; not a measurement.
{"formula": "ErBiW2O9", "space_group": "Pnma", "property": "relaxed structure and ground state", "method": {"name": "MS2", "program": "VASP 6.6.1", "in_general": "The crystal is relaxed with density functional theory in VASP, a plane-wave PAW code, using MS2, a meta-GGA functional, with spin. DFT starts from a learned potential's guess (PET-MAD or PET-OMat) where that lies near the starting structure, and from the starting structure too where the guess goes far. A few collinear magnetic orders are tried wherever a moment survives, and the relaxation keeps the starting symmetry unless such an order lowers it. All this is at 0 K, for perfectly ordered crystals, without zero-point energy, spin–orbit coupling, a Hubbard U or long-range dispersion forces. VASP gives the energies, forces and stresses, and our own optimiser moves the atoms and the cell, with the stress corrected for the finite cutoff. In our tests, runs on one structure settled in states up to 0.17 eV per atom apart, and volumes were up to 8% too small.", "caveats": ["Holding 4f in the core can leave false steps in formation energy against La and Lu, which keep it in the valence. We haven't measured them in MS2. A frozen 4f shell overstates the lanthanides' contraction. In our r²SCAN tests against measured cells, insulators' volumes were typically 2% too large with Pr or Nd and 1 to 2% too small with Dy to Tm, against 0.5% too large with Y, La or Lu.", "Spin–orbit coupling, which is left out, may narrow this gap. In our tests on 266 insulators with bismuth, pooled over methods from PBE and r²SCAN to hybrids and G₀W₀, it took 0.45 eV off the gap in the median, and up to 1.7.", "Our PAW files hold the 4f electrons of Er in the core, as those of a trivalent ion, so its 4f moments and levels are left out unless a method treats that shell by name."]}, "notes": ["Er is calculated as trivalent, with its 4f electrons held in the core, so their moment and levels are left out.", "Holding 4f in the core can leave false steps in formation energy against La and Lu, which keep it in the valence. We haven't measured them in MS2. A frozen 4f shell overstates the lanthanides' contraction. In our r²SCAN tests against measured cells, insulators' volumes were typically 2% too large with Pr or Nd and 1 to 2% too small with Dy to Tm, against 0.5% too large with Y, La or Lu."], "structure": {"cell": {"a": 31.857, "b": 5.618, "c": 3.917}, "sites": [["Er", "4c", 0.1677, 0.25, 0.2401], ["Bi", "4c", 0.0276, 0.25, 0.7776], ["W", "4c", 0.2935, 0.25, 0.2983], ["W", "4c", 0.4199, 0.25, 0.7901], ["O", "4c", 0.2384, 0.25, 0.2328], ["O", "4c", 0.2974, 0.25, 0.7539], ["O", "4c", 0.4261, 0.25, 0.2493], ["O", "8d", 0.0293, 0.52, 0.2416], ["O", "8d", 0.1144, 0.5008, 0.24], ["O", "8d", 0.1788, 0.0289, 0.736]], "relaxed_in": "MS2", "starting_structure": "a calculated one from the Materials Project", "before_relaxation": {"space_group": "Pnma", "cell": {"a": 32.713, "b": 5.749, "c": 3.916}, "sites": [["Er", "4c", 0.1672, 0.25, 0.2399], ["Bi", "4c", 0.0267, 0.25, 0.7732], ["W", "4c", 0.2934, 0.25, 0.2684], ["W", "4c", 0.42, 0.25, 0.7629], ["O", "4c", 0.2382, 0.25, 0.2359], ["O", "4c", 0.2977, 0.25, 0.7479], ["O", "4c", 0.4267, 0.25, 0.2486], ["O", "8d", 0.0294, 0.5198, 0.2442], ["O", "8d", 0.1143, 0.5002, 0.2429], ["O", "8d", 0.1787, 0.0309, 0.7379]]}}, "values": {"volume_Å3_per_atom": 13.48, "density_g_per_cm3": 8.41, "formation_energy_eV_per_atom": -2.329, "band_gap_eV": 3.02, "least_direct_gap_eV": 3.27, "magnetic_order_without_4f_moments": "none"}, "notes_on_the_results": {"notes": ["Relaxed ErBiW₂O₉: space group Pnma, 52 atoms in the primitive cell, 13.48 Å³ per atom, 8.41 g/cm³", "Neighbours: Er has 7 O at 2.21 to 2.36 Å [2 more O at 3.02 Å]. Bi has 6 O (2 at 2.23, 2 at 2.37 and 2 at 2.59 Å). W1 has 5 O (4 at 1.78 to 1.82 and 1 at 2.14 Å) [WO₅ trigonal bipyramid]. W2 has 6 O (3 at 1.79 to 1.81 and 3 at 2.08 to 2.13 Å) [WO₆ octahedron, uneven bonds, angles 77 to 103°]. O1 and O5 have 1 W at 1.78 to 1.79 Å and 1 Er at 2.21 to 2.25 Å. O2 and O3 have 2 W (1 at 1.79 to 1.81 and 1 at 2.13 to 2.14 Å) (168 to 173° apart). O4 has 1 W at 2.08 Å and 3 Bi (1 at 2.23, 1 at 2.37 and 1 at 2.59 Å). O6 has 1 W at 1.82 Å and 2 Er at 2.33 and 2.36 Å. The shortest Bi–W distance is 3.44 Å, Er–W 3.52 Å, Bi–Bi 3.74 Å, Er–Er 3.92 Å and W–W 3.92 Å.", "Formation energy: −2.329 eV per atom, from hcp Er (space group P6_3/mmc), rhombohedral Bi (space group R-3m), bcc W (space group Im-3m) and O₂ molecules.", "Magnetism: no moments survive from a start with parallel spins. Er's 4f moment is left out, since its 4f electrons are held in the core.", "Band gap (MS2): 3.02 eV, indirect, from a point near k = (0, 0.43, 0.5) to Γ. The least direct gap is 3.27 eV, at a point near k = (0, 0.24, 0). Spin–orbit coupling, which is left out, may narrow this gap. In our tests on 266 insulators with bismuth, pooled over methods from PBE and r²SCAN to hybrids and G₀W₀, it took 0.45 eV off the gap in the median, and up to 1.7. Here k is in the reciprocal axes of the conventional cell."]}, "run_times": {"this_calculation": ["The learned potential PET-OMat, first guess at the structure, which DFT may not use (52 atoms): 13 s on 4 vCPUs (AMD EPYC).", "VASP, MS2 single point, 2 runs (52 atoms): 20 min (36 k-points) and 41 min (18 k-points, spin-polarised, light settings) on 16 vCPUs.", "The learned potential PET-OMat, finite-difference Hessian to precondition DFT's relaxation (52 atoms): 18 s on 4 vCPUs (AMD EPYC).", "VASP, MS2 relaxation (52 atoms, 18 k-points, 8 steps): 1.7 h on 16 vCPUs (Intel Xeon).", "VASP, MS2 single point with band energies (52 atoms, 20 k-points, bands at 123 k-points): 2.1 h on 16 vCPUs (Intel Xeon).", "Together these used 77 vCPU-hours."]}}